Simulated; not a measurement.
{"formula": "CsNaTeCl6", "space_group": "P312", "property": "effective masses", "method": {"name": "r²SCAN+rVV10 without spin–orbit coupling or phonons, as the bare bands' conductivity masses, averaged over each edge's carriers at 300 K", "program": "The DFT code and BoltzTraP2 26.3.1", "known_error": "We have no test on bands as narrow as its holes', whose masses depend strongly on the functional, and whose real carriers often hop as small polarons, while in our tests the electrons' masses of 12 semiconductors were 8% off HSE06's."}, "notes": ["A carrier's mass is the harmonic mean over directions.", "The distance to the next band is the least at one k-point, among the states within 0.1 eV of the edge.", "Spin–orbit coupling on its heavy atoms can change the masses markedly.", "Coordinates of k are in the reciprocal axes of the conventional cell.", "The remaining notes are on the crystal's structure and ground state.", "The gap of a halide in r²SCAN+rVV10 is typically 25 to 35% too narrow, by our tests.", "With spin–orbit coupling a gap in r²SCAN+rVV10 is usually too narrow, so it needn't be nearer the real one than the gap without."], "structure": {"cell": {"a": 6.929, "c": 7.557}, "sites": [["Cs", "1a", 0, 0, 0], ["Na", "1d", "1/3", "2/3", 0.5], ["Te", "1f", "2/3", "1/3", 0.5], ["Cl", "6l", 0.379, 0.0225, 0.697]], "relaxed_in": "r²SCAN+rVV10", "starting_structure": "a calculated one from the Alexandria database"}, "values": {"electron_mass_mₑ": 2.7, "electron_masses_by_direction_mₑ": {"in the ab plane": 3.3, "along c": 2.0}, "electron_density_of_states_mass_mₑ": 3.5, "effective_density_of_conduction_states_at_300_K_per_cm3": 1.6e+20, "conduction_bottom_at": "near k = (0.33, 0.33, 0.31)", "distance_to_the_next_conduction_band_eV": 0.15, "hole_mass_mₑ": 19, "hole_masses_by_direction_mₑ": {"in the ab plane": 32, "along c": 10}, "hole_density_of_states_mass_mₑ": 17, "effective_density_of_valence_states_at_300_K_per_cm3": 1.7e+21, "valence_top_at": "A", "distance_to_the_next_valence_band_eV": 0.83}, "ground_state": {"method": "r²SCAN+rVV10", "program": "dft", "energy_above_hull_meV_per_atom": 59, "magnetic_order": "none"}, "run_times": {"this_property": ["r²SCAN+rVV10 single point with band energies, 3 runs (9 atoms, 48 k-points): from 7 s (bands at 1 k-point) to 15 s (bands at 33 k-points) on 4 vCPUs (AMD EPYC), summing to 35 s.", "r²SCAN+rVV10 single point with band energies, 3 runs (9 atoms, 48 k-points): from 7 s (bands at 190 k-points) to 23 s (bands at 320 k-points) on 16 vCPUs, summing to 39 s.", "BoltzTraP2, band interpolation and Boltzmann transport (9 atoms, 4 bands, 209 irreducible k-points): 3 s on 4 vCPUs (AMD EPYC).", "Together these used 13 vCPU-minutes."]}}